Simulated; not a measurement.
{"series": "Al(CH3CH(CH2)CH3)2* (CH3CH(CH2)CH3 is isobutyl, C4H9), on the clean faces of conductors", "what_changes": "the face", "about": "These values are gathered from the members' own records, and the series may have further members that aren't given here. A pair of members is compared in the methods that have both. The methods disagree on it if two put it in opposite orders, each by more than any stated margin, and it's otherwise too close to tell if one is within that margin. Signs are counted likewise. A percentage is null where the mean size is within the margin. Agreement between methods doesn't show that they're right.", "quantities": [{"quantity": "the energy of Al(solid) + 8 CH4(g) → Al(CH3CH(CH2)CH3)2* + 7 H2(g), in eV", "methods_and_checks": ["Plane-wave PAW DFT. rev-vdW-DF2 made the structures and vibrations, from starts that learned potentials proposed, and r²SCAN+rVV10, optB88-vdW and RPBE are single points on those structures. optB88-vdW is close kin to rev-vdW-DF2, so their agreement shows little, and RPBE has no dispersion, so it binds large fragments too weakly. A star marks what is adsorbed. Each fragment is alone in its cell on a clean face, where a film that grows is crowded and rough. Energies are electronic, with no zero-point energy unless they say so. Against 9 binding energies of H, O and small molecules on Ru, Rh and Ir, derived from measurements, the mean absolute error was 0.33 eV (29% of the mean size) in rev-vdW-DF2, 0.49 (43%) in r²SCAN+rVV10, 0.33 (29%) in optB88-vdW and 0.29 (25%) in RPBE. In rev-vdW-DF2, all of them were too strong. RPBE's error is mostly that of NH₃ and two alkanes, which it binds too weakly or not at all. In rev-vdW-DF2, 7 differences between them of over 0.2 eV (0.61 on average) were 25% off, and 100% had the right sign. So rev-vdW-DF2 missed our pass mark (0.2 eV and 25%, with differences under 50% off and 85% right in sign). Trends between faces are barely tested. No measured case had a halogen, a precursor or a large ligand, or was on Mo or a compound. In all 26 whole reactions that were checked against tabulated enthalpies (of metal halides, carbonyls and RuO₄), all four methods put the way from the gaseous precursor to the film too far uphill, by a mean 1.6 to 1.9 eV a molecule (47% to 57% of the mean size). Their spread doesn't show this error, and how it's shared among the steps is unknown."], "members": [{"member": "Al₃Sc(111)", "rev-vdW-DF2": 3.76, "r²SCAN+rVV10": 4.38, "optB88-vdW": 3.53, "RPBE": 6.13}, {"member": "Al₃Ta(110)", "note": "In DFT 1 of its 5 starts didn't stay whole, and the lowest of those became Al(CH3CH(CH2)CH3)* + CH3CH(CH2)CH3*, so this minimum may be a high and short-lived one, whose energy is no guide to how strongly the face binds it.", "rev-vdW-DF2": 4.24, "r²SCAN+rVV10": 4.84, "optB88-vdW": 4.04, "RPBE": 6.63}, {"member": "Al₃Ti(110)", "note": "In DFT 2 of its 5 starts didn't stay whole, and the lowest of those became Al(CH3CH(CH2)CH3)* + CH3CH(CH2)CH3*, so this minimum may be a high and short-lived one, whose energy is no guide to how strongly the face binds it.", "rev-vdW-DF2": 4.06, "r²SCAN+rVV10": 4.66, "optB88-vdW": 3.85, "RPBE": 6.22}, {"member": "CoAl(110)", "rev-vdW-DF2": 3.16, "r²SCAN+rVV10": 3.59, "optB88-vdW": 2.92, "RPBE": 5.93}, {"member": "D0₂₃-ZrAl₃(110)", "note": "In DFT 2 of its 5 starts didn't stay whole, and the lowest of those became Al(CH3CH(CH2)CH3)* + CH3CH(CH2)CH3*, so this minimum may be a high and short-lived one, whose energy is no guide to how strongly the face binds it.", "rev-vdW-DF2": 4.06, "r²SCAN+rVV10": 4.66, "optB88-vdW": 3.89, "RPBE": 6.38}, {"member": "IrAl(110)", "rev-vdW-DF2": 2.89, "r²SCAN+rVV10": 3.25, "optB88-vdW": 2.66, "RPBE": 5.64}, {"member": "NiAl(100)", "note": "In DFT 3 of its 5 starts didn't stay whole, and the lowest of those became Al(CH3CH(CH2)CH3)* + CH3CH(CH2)CH3*, so this minimum may be a high and short-lived one, whose energy is no guide to how strongly the face binds it.", "rev-vdW-DF2": 3.56, "r²SCAN+rVV10": 4.12, "optB88-vdW": 3.33, "RPBE": 5.86}, {"member": "NiAl(110)", "rev-vdW-DF2": 3.69, "r²SCAN+rVV10": 4.22, "optB88-vdW": 3.44, "RPBE": 6.09}, {"member": "Ni₂Al₃(10-11)", "rev-vdW-DF2": 3.91, "r²SCAN+rVV10": 4.45, "optB88-vdW": 3.69, "RPBE": 6.21}, {"member": "RhAl(110)", "rev-vdW-DF2": 3.13, "r²SCAN+rVV10": 3.56, "optB88-vdW": 2.88, "RPBE": 5.82}, {"member": "RuAl(100)", "rev-vdW-DF2": 4.38, "r²SCAN+rVV10": 4.99, "optB88-vdW": 4.13, "RPBE": 6.76}, {"member": "RuAl(110)", "rev-vdW-DF2": 2.96, "r²SCAN+rVV10": 3.34, "optB88-vdW": 2.81, "RPBE": 5.69}, {"member": "γ-TiAl(110)", "note": "In DFT 3 of its 5 starts didn't stay whole, and the lowest of those became Al(CH3CH(CH2)CH3)* + CH3CH(CH2)CH3*, so this minimum may be a high and short-lived one, whose energy is no guide to how strongly the face binds it.", "rev-vdW-DF2": 3.96, "r²SCAN+rVV10": 4.5, "optB88-vdW": 3.78, "RPBE": 6.26}, {"member": "η₂-CuAl(001)", "rev-vdW-DF2": 4.03, "r²SCAN+rVV10": 4.61, "optB88-vdW": 3.78, "RPBE": 6.48}, {"member": "θ-CuAl₂(001)", "rev-vdW-DF2": 4.29, "r²SCAN+rVV10": 5.01, "optB88-vdW": 3.98, "RPBE": 6.45}, {"member": "θ-CuAl₂(101)", "rev-vdW-DF2": 4.04, "r²SCAN+rVV10": 4.59, "optB88-vdW": 3.76, "RPBE": 6.27}], "agreement": {"margin": 0.05, "all methods but RPBE": {"on_each_member's_sign": {"agree": 16, "disagree": 0}, "on_each_pair's_order": {"agree": 108, "disagree": 1, "too_close_to_tell": 11}}, "all methods": {"on_each_member's_sign": {"agree": 16, "disagree": 0}, "on_each_pair's_order": {"agree": 101, "disagree": 4, "too_close_to_tell": 15}}, "r²SCAN+rVV10 against rev-vdW-DF2": {"on_each_member's_sign": {"agree": 16, "disagree": 0}, "on_each_pair's_order": {"agree": 110, "disagree": 0, "too_close_to_tell": 10}, "mean_difference": 0.541, "mean_absolute_difference_as_percent_of_the_mean_size": 14.4, "mean_absolute_difference_in_changes_between_members_as_percent_of_their_mean_size": 19.6}, "optB88-vdW against rev-vdW-DF2": {"on_each_member's_sign": {"agree": 16, "disagree": 0}, "on_each_pair's_order": {"agree": 109, "disagree": 0, "too_close_to_tell": 11}, "mean_difference": -0.228, "mean_absolute_difference_as_percent_of_the_mean_size": 6.1, "mean_absolute_difference_in_changes_between_members_as_percent_of_their_mean_size": 8.3}, "RPBE against rev-vdW-DF2": {"on_each_member's_sign": {"agree": 16, "disagree": 0}, "on_each_pair's_order": {"agree": 103, "disagree": 1, "too_close_to_tell": 16}, "mean_difference": 2.42, "mean_absolute_difference_as_percent_of_the_mean_size": 64.4, "mean_absolute_difference_in_changes_between_members_as_percent_of_their_mean_size": 41.8}}}]}